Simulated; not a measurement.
{"subject": "A step of wet etching: the Si–F bond of Si(OSiH₃)₂(OH)–F, attacked in water by OH⁻, with 3 further water molecules", "context": "The cluster is a free molecule that stands for one site of fluorinated SiO₂, with no lattice to hold it. The etchant is met in TMAH, KOH and ammonia baths. Clusters and etchants are crossed systematically, so this needn't be a workable etch, and one step's rate isn't a film's etch rate.", "cluster_smiles": "O[Si:1](O[SiH3])(O[SiH3])[F:2]", "etchant_smiles": "[OH-:3]", "numbered_atoms": "1 is the centre, 2 leaves it, and 3 or an atom like it attacks. Protons on N, O, S and halogens are free to move, so the names are of the starting forms.", "total_charge": -1, "method": {"search": "A learned potential (OrbMol-v2), with a correction for the solvent that we fitted to DFT, searched at random for the complexes, intermediates and saddles, with protons passing directly or by way of the other molecules. It kept only paths on which the named etchant breaks the named bond, though a water may bind the centre too, and which leave the cluster's other bonds whole. So an attack by another of the molecules, on another bond or on a capping group may be faster. Most of that search ran on a quicker network that we taught to copy the potential, which then refined the lowest. All structures are closed shells, so no path by way of radicals, or of the solid's own electrons and holes, was searched.", "structures_and_vibrations": "B3LYP-D4 in PySCF, in a C-PCM continuum of water with SMD's radii (but at least 2 Å for metals), then converged the lowest candidates, followed each saddle downhill to both its ends by relaxations in short steps, and gave the vibrations, by differences of its forces. Its basis is def2-SVP on H to F, and def2-TZVP on heavier atoms without the main groups' f functions, with diffuse functions on N, chalcogens and halogens. Every structure, vibration and energy here is from DFT or beyond. ", "energies": "Final energies are single points by PySCF, in the def2-TZVPD basis with density fitting, in SMD's continuum of water at 25 °C, with SMD18's radii for Br and I and at least 2 Å for each metal. Elements past Kr have def2's scalar-relativistic core potentials, and there is no other relativity, no spin–orbit coupling and no counterpoise correction. The second continuum is C-PCM, with 1.2 times the van der Waals radii (1.32 Å for H, and at least 2.4 Å for metals) and no surface tensions. The values in a vacuum are on the same structures. There most ions with two or more negative charges don't bind their last electrons, which only the basis holds in. CCSD(T) is a composite estimate of its basis limit in a vacuum, with ωB97M-V's solvation energy added: Hartree–Fock in quadruple zeta, MP2's correlation extrapolated from triple and quadruple zeta (both by PySCF), and Psi4's DLPNO-CCSD(T) less its local MP2 in triple zeta, with its normal cut-offs, but for a tight one on pairs and looser ones on triples. The bases are jun-cc-pV(n+d)Z for H, B to F and Al to Cl, cc-pwCVnZ for the d block, and aug-cc-pwCVnZ less its highest diffuse shell for the heavier p block, with core potentials from Cu on. The d block's outer cores and the heavier p block's d shells are correlated, and other cores are frozen. On 14 small reactions of ours, the local approximation was 0.014 eV (0.6% of their mean size) from canonical CCSD(T) on average, and at most 0.04 eV (3%), and bound every complex a little too weakly.", "charges_and_bond_orders": "Charges, Wiberg's bond orders (both in intrinsic atomic orbitals) and frontier levels are ωB97M-V's in SMD. Atoms are numbered by their lines in that point's own structure, and angles are in degrees.", "free_energies": "A free energy adds to each method's energy the zero-point and thermal terms of a rigid rotor and harmonic oscillator, with Grimme's free-rotor entropy for soft modes, at 1 mol/L. Each state is the lowest arrangement that was found for it, with no symmetry number or entropy of conformers, so values are for one bond. Changes of conformer and of hydrogen bonds, the moves of protons away from an intermediate's centre or within the reactants' and products' complexes, and a metal's uptake of water are all taken to be fast.", "barriers_and_rates": "The barrier is the largest rise in free energy along the path, from the separate reactants, their complex, or any intermediate that is reached before that rise's top. B3LYP-D4, with estimated thermal terms, judges which minima off the path are so reached. But where such a minimum seemed deep enough to raise the barrier, and its way in lay within about 30 kJ/mol of that top, ωB97M-V at 25 °C settles it for all methods. Every method's barrier is along the path that is lowest by ωB97M-V, which needn't be its own lowest. Rates are Eyring's, with no tunnelling or recrossing. The continuum is that of pure water at 25 °C at every temperature, which is a rough stand-in for a hot or concentrated bath, and its own entropy is counted in the energy. Bringing molecules together costs a gas's entropy here, so a barrier from the separate reactants probably grows too fast with temperature, by roughly 15 kJ/mol in 100 K, and these rates give no reliable activation energy."}, "known_errors": "These calculations missed their check against measurements, in every method. On 31 measured rates of molecules in water, ωB97M-V's barriers are 13 kJ/mol (17%) off on average, which is over a hundredfold in rate. It orders 49 of 53 clearly different pairs of molecules' rates rightly, but its differences are about as far off as the measured ones are large. Against 19 etch rates of Si, Ge and their compounds, each taken as one site's barrier, it's 27 kJ/mol (30%) off, and orders only 16 of 21 clear pairs rightly, so it doesn't predict selectivities. Its 22 activation energies are 30 kJ/mol (51%) too low on average. No molecule tested an oxidation, fluoride's attack on Si, or any bond of Si or Ge but Si–O, and nothing tested HfO₂, ZrO₂, a low-k film or any III–V compound but AlN. Water's own path also runs in such a bath, so a barrier above water's doesn't mean that this etchant slows the step. In our own tests, three new searches in place of the one, with an earlier and less thorough way of following them up, moved 102 barriers by 4 kJ/mol (6%) on average, 13 of them by over 10, and by at most 26. Converging and vibrating the structures again in a triple-zeta basis on every atom moved 21 smaller cases' barriers by 1.2 kJ/mol (1.4%) on average, and by at most 4. The forces leave out the grid's response. Adding it, on a finer grid, moved 34 structures' free energies by 0.3 kJ/mol on average (0.4% of a typical barrier), and by at most 3.", "separate_reactants": {"about": "The zero of every level is the cluster alone at 1 mol/L, and the etchant together with its waters at 1 mol/L, each in the continuum.", "cluster": {"centre": "Si2", "centre's_charge": 2.02, "centre's_neighbours": [{"atoms": "Si2–F3", "group": "F, which leaves", "length_ang": 1.608, "bond_order": 0.62, "charge": -0.58, "hydrogen_bonds_accepted": 0}, {"atoms": "Si2–O1", "group": "OH", "length_ang": 1.622, "bond_order": 0.77, "charge": -0.91, "hydrogen_bonds_accepted": 0, "angle_from_the_leaving_atom": 109}, {"atoms": "Si2–O4", "group": "O(Si)", "length_ang": 1.606, "bond_order": 0.75, "charge": -1.02, "hydrogen_bonds_accepted": 0, "angle_from_the_leaving_atom": 107}, {"atoms": "Si2–O6", "group": "O(Si)", "length_ang": 1.603, "bond_order": 0.75, "charge": -1.02, "hydrogen_bonds_accepted": 0, "angle_from_the_leaving_atom": 107}], "highest_filled_eV": -11.228, "lowest_empty_eV": 0.647}, "etchant_with_its_waters": {"molecules": "OH⁻ + 3 H₂O", "highest_filled_eV": -9.85}}, "mechanism": "associative: the centre takes a new group, and the bond breaks afterwards", "lowest_path_found": [{"point": "the reactants' complex", "molecules": "Si₃H₆O₃F⁻ + 4 H₂O", "free_energy_at_25_C_kJ_per_mol": {"ωB97M-V": -29.0, "PBE0-D3(BJ)": -28.6, "r²SCAN-D4": -30.4, "LC-ωPBE-D3(BJ)": -25.0, "CCSD(T)": -28.9, "ωB97M-V in C-PCM": -28.4}, "energy_without_thermal_terms_by_ωB97M-V_kJ_per_mol": -99.3, "centre": "Si2", "centre's_charge": 1.94, "centre's_neighbours": [{"atoms": "Si2–F7", "group": "F, which leaves", "length_ang": 1.623, "bond_order": 0.6, "charge": -0.6, "hydrogen_bonds_accepted": 0}, {"atoms": "Si2–O1", "group": "O", "length_ang": 1.576, "bond_order": 0.96, "charge": -1.05, "hydrogen_bonds_accepted": 3, "angle_from_the_leaving_atom": 112}, {"atoms": "Si2–O3", "group": "O(Si)", "length_ang": 1.634, "bond_order": 0.7, "charge": -1.02, "hydrogen_bonds_accepted": 0, "angle_from_the_leaving_atom": 104}, {"atoms": "Si2–O5", "group": "O(Si)", "length_ang": 1.633, "bond_order": 0.7, "charge": -1.02, "hydrogen_bonds_accepted": 0, "angle_from_the_leaving_atom": 104}]}, {"point": "saddle 1", "what": "Between the two ends of its descents, Si2–O9 forms, H12 moves from O11 to O1 and H20 moves from O9 to O11.", "unstable_mode_per_cm": "141i", "that_mode_mostly_changes": ["Si2–O9"], "free_energy_at_25_C_kJ_per_mol": {"ωB97M-V": 32.3, "PBE0-D3(BJ)": 36.1, "r²SCAN-D4": 26.6, "LC-ωPBE-D3(BJ)": 39.9, "CCSD(T)": 41.6, "ωB97M-V in C-PCM": 23.4}, "energy_without_thermal_terms_by_ωB97M-V_kJ_per_mol": -47.1, "centre": "Si2", "centre's_charge": 1.93, "centre's_neighbours": [{"atoms": "Si2–F7", "group": "F, which leaves", "length_ang": 1.665, "bond_order": 0.54, "charge": -0.62, "hydrogen_bonds_accepted": 0}, {"atoms": "Si2–O1", "group": "OH", "length_ang": 1.622, "bond_order": 0.82, "charge": -0.95, "hydrogen_bonds_accepted": 0, "angle_from_the_leaving_atom": 97}, {"atoms": "Si2–O3", "group": "O(Si)", "length_ang": 1.638, "bond_order": 0.7, "charge": -1.02, "hydrogen_bonds_accepted": 0, "angle_from_the_leaving_atom": 96}, {"atoms": "Si2–O5", "group": "O(Si)", "length_ang": 1.642, "bond_order": 0.69, "charge": -1.02, "hydrogen_bonds_accepted": 0, "angle_from_the_leaving_atom": 97}, {"atoms": "Si2–O9", "group": "OH₂", "length_ang": 2.251, "bond_order": 0.22, "charge": -0.76, "hydrogen_bonds_accepted": 0, "angle_from_the_leaving_atom": 178}], "other_changing_bonds": [{"atoms": "O1–H12", "length_ang": 1.027, "bond_order": 0.64}, {"atoms": "O11–H12", "length_ang": 1.533, "bond_order": 0.2}]}, {"point": "intermediate 1", "what": "an adduct", "molecules": "Si₃H₈O₄F⁻ + 3 H₂O", "free_energy_at_25_C_kJ_per_mol": {"ωB97M-V": -26.6, "PBE0-D3(BJ)": -16.7, "r²SCAN-D4": -23.2, "LC-ωPBE-D3(BJ)": -19.2, "CCSD(T)": -22.3, "ωB97M-V in C-PCM": -30.0}, "energy_without_thermal_terms_by_ωB97M-V_kJ_per_mol": -114.3, "centre": "Si2", "centre's_charge": 1.9, "centre's_neighbours": [{"atoms": "Si2–F7", "group": "F, which leaves", "length_ang": 1.764, "bond_order": 0.46, "charge": -0.65, "hydrogen_bonds_accepted": 0}, {"atoms": "Si2–O1", "group": "OH", "length_ang": 1.685, "bond_order": 0.68, "charge": -0.88, "hydrogen_bonds_accepted": 1, "angle_from_the_leaving_atom": 89}, {"atoms": "Si2–O3", "group": "O(Si)", "length_ang": 1.746, "bond_order": 0.54, "charge": -1.01, "hydrogen_bonds_accepted": 1, "angle_from_the_leaving_atom": 179}, {"atoms": "Si2–O5", "group": "O(Si)", "length_ang": 1.674, "bond_order": 0.65, "charge": -1.01, "hydrogen_bonds_accepted": 0, "angle_from_the_leaving_atom": 90}, {"atoms": "Si2–O10", "group": "OH", "length_ang": 1.683, "bond_order": 0.68, "charge": -0.88, "hydrogen_bonds_accepted": 1, "angle_from_the_leaving_atom": 89}]}, {"point": "saddle 2", "what": "Between the two ends of its descents, Si2–F7 breaks.", "unstable_mode_per_cm": "140i", "that_mode_mostly_changes": ["Si2–F7"], "free_energy_at_25_C_kJ_per_mol": {"ωB97M-V": -18.4, "PBE0-D3(BJ)": -4.4, "r²SCAN-D4": -16.2, "LC-ωPBE-D3(BJ)": -7.5, "CCSD(T)": -9.0, "ωB97M-V in C-PCM": -17.4}, "energy_without_thermal_terms_by_ωB97M-V_kJ_per_mol": -97.7, "centre": "Si2", "centre's_charge": 1.9, "centre's_neighbours": [{"atoms": "Si2–F7", "group": "F, which leaves", "length_ang": 2.19, "bond_order": 0.22, "charge": -0.65, "hydrogen_bonds_accepted": 2}, {"atoms": "Si2–O1", "group": "OH", "length_ang": 1.657, "bond_order": 0.72, "charge": -0.92, "hydrogen_bonds_accepted": 0, "angle_from_the_leaving_atom": 80}, {"atoms": "Si2–O3", "group": "O(Si)", "length_ang": 1.679, "bond_order": 0.63, "charge": -1.04, "hydrogen_bonds_accepted": 0, "angle_from_the_leaving_atom": 177}, {"atoms": "Si2–O5", "group": "O(Si)", "length_ang": 1.649, "bond_order": 0.68, "charge": -1.02, "hydrogen_bonds_accepted": 0, "angle_from_the_leaving_atom": 82}, {"atoms": "Si2–O10", "group": "OH", "length_ang": 1.639, "bond_order": 0.76, "charge": -0.92, "hydrogen_bonds_accepted": 0, "angle_from_the_leaving_atom": 85}]}, {"point": "the products' complex", "molecules": "Si₃H₈O₄ + F⁻ + 3 H₂O", "free_energy_at_25_C_kJ_per_mol": {"ωB97M-V": -34.0, "PBE0-D3(BJ)": -34.8, "r²SCAN-D4": -38.9, "LC-ωPBE-D3(BJ)": -31.5, "CCSD(T)": -26.4, "ωB97M-V in C-PCM": -39.0}, "energy_without_thermal_terms_by_ωB97M-V_kJ_per_mol": -115.5, "centre": "Si2", "centre's_charge": 1.93, "centre's_neighbours": [{"atoms": "Si2–F7", "group": "F, which leaves", "length_ang": 3.511, "bond_order": 0, "charge": -0.7, "hydrogen_bonds_accepted": 3}, {"atoms": "Si2–O1", "group": "OH", "length_ang": 1.63, "bond_order": 0.77, "charge": -0.94, "hydrogen_bonds_accepted": 0}, {"atoms": "Si2–O3", "group": "O(Si)", "length_ang": 1.624, "bond_order": 0.72, "charge": -1.02, "hydrogen_bonds_accepted": 0}, {"atoms": "Si2–O5", "group": "O(Si)", "length_ang": 1.646, "bond_order": 0.68, "charge": -1.02, "hydrogen_bonds_accepted": 1}, {"atoms": "Si2–O8", "group": "OH", "length_ang": 1.621, "bond_order": 0.79, "charge": -0.95, "hydrogen_bonds_accepted": 0}]}], "barrier": {"at_25_C_kJ_per_mol": {"ωB97M-V": 61.2, "PBE0-D3(BJ)": 64.7, "r²SCAN-D4": 57.0, "LC-ωPBE-D3(BJ)": 64.9, "CCSD(T)": 70.5, "ωB97M-V in C-PCM": 51.8}, "range_over_the_methods_kJ_per_mol": 18.7, "that_range_as_percent_of_ωB97M-V's_barrier": 31, "by_ωB97M-V_it_runs": "from the reactants' complex to saddle 1", "its_parts_by_ωB97M-V_kJ_per_mol": {"energy_in_a_vacuum": 36.2, "the_continuum": 15.9, "zero_point_energy": -0.6, "thermal_enthalpy": -7.1, "minus_T_times_entropy": 16.7}, "the_same_rise_by_the_structures'_B3LYP-D4_kJ_per_mol": 71.0}, "rates": [{"celsius": 25, "barrier_by_ωB97M-V_kJ_per_mol": 61.2, "log10_of_the_rate_per_second_with_1_mol_per_L_of_etchant": {"ωB97M-V": 2.1, "PBE0-D3(BJ)": 1.5, "r²SCAN-D4": 2.8, "LC-ωPBE-D3(BJ)": 1.4, "CCSD(T)": 0.4, "ωB97M-V in C-PCM": 3.7}, "log10_of_the_dilute_rate_constant_from_the_separate_reactants_by_ωB97M-V_L_per_mol_s": 7.1}, {"celsius": 80, "barrier_by_ωB97M-V_kJ_per_mol": 63.4, "log10_of_the_rate_per_second_with_1_mol_per_L_of_etchant": {"ωB97M-V": 3.5, "PBE0-D3(BJ)": 3.0, "r²SCAN-D4": 4.1, "LC-ωPBE-D3(BJ)": 2.9, "CCSD(T)": 2.1, "ωB97M-V in C-PCM": 4.9}}], "another_path": {"mechanism": "associative: the centre takes a new group, and the bond breaks afterwards", "points": ["the reactants' complex", {"point": "saddle 3", "what": "Between the two ends of its descents, Si2–O9 forms and H12 moves from O11 to O1.", "unstable_mode_per_cm": "98i", "that_mode_mostly_changes": ["Si2–O9"], "free_energy_at_25_C_kJ_per_mol": {"ωB97M-V": 37.1, "PBE0-D3(BJ)": 41.8, "r²SCAN-D4": 29.7, "LC-ωPBE-D3(BJ)": 44.9, "CCSD(T)": 47.5, "ωB97M-V in C-PCM": 29.5}, "energy_without_thermal_terms_by_ωB97M-V_kJ_per_mol": -44.7, "centre": "Si2", "centre's_charge": 1.92, "centre's_neighbours": [{"atoms": "Si2–F7", "group": "F, which leaves", "length_ang": 1.674, "bond_order": 0.53, "charge": -0.63, "hydrogen_bonds_accepted": 0}, {"atoms": "Si2–O1", "group": "OH", "length_ang": 1.616, "bond_order": 0.83, "charge": -0.96, "hydrogen_bonds_accepted": 0, "angle_from_the_leaving_atom": 96}, {"atoms": "Si2–O3", "group": "O(Si)", "length_ang": 1.647, "bond_order": 0.68, "charge": -1.03, "hydrogen_bonds_accepted": 0, "angle_from_the_leaving_atom": 96}, {"atoms": "Si2–O5", "group": "O(Si)", "length_ang": 1.641, "bond_order": 0.7, "charge": -1.02, "hydrogen_bonds_accepted": 0, "angle_from_the_leaving_atom": 95}, {"atoms": "Si2–O9", "group": "OH₂", "length_ang": 2.197, "bond_order": 0.24, "charge": -0.74, "hydrogen_bonds_accepted": 0, "angle_from_the_leaving_atom": 175}], "other_changing_bonds": [{"atoms": "O1–H12", "length_ang": 1.037, "bond_order": 0.63}, {"atoms": "O11–H12", "length_ang": 1.503, "bond_order": 0.22}]}, {"point": "intermediate 2", "what": "an adduct", "molecules": "Si₃H₉O₄F + OH⁻ + 2 H₂O", "free_energy_at_25_C_kJ_per_mol": {"ωB97M-V": 34.6, "PBE0-D3(BJ)": 38.4, "r²SCAN-D4": 25.4, "LC-ωPBE-D3(BJ)": 41.0, "CCSD(T)": 45.1, "ωB97M-V in C-PCM": 28.7}, "energy_without_thermal_terms_by_ωB97M-V_kJ_per_mol": -50.2, "centre": "Si2", "centre's_charge": 1.9, "centre's_neighbours": [{"atoms": "Si2–F7", "group": "F, which leaves", "length_ang": 1.716, "bond_order": 0.49, "charge": -0.63, "hydrogen_bonds_accepted": 0}, {"atoms": "Si2–O1", "group": "OH", "length_ang": 1.636, "bond_order": 0.79, "charge": -0.96, "hydrogen_bonds_accepted": 0, "angle_from_the_leaving_atom": 92}, {"atoms": "Si2–O3", "group": "O(Si)", "length_ang": 1.66, "bond_order": 0.67, "charge": -1.03, "hydrogen_bonds_accepted": 0, "angle_from_the_leaving_atom": 92}, {"atoms": "Si2–O5", "group": "O(Si)", "length_ang": 1.661, "bond_order": 0.67, "charge": -1.03, "hydrogen_bonds_accepted": 0, "angle_from_the_leaving_atom": 92}, {"atoms": "Si2–O9", "group": "OH₂", "length_ang": 1.933, "bond_order": 0.38, "charge": -0.72, "hydrogen_bonds_accepted": 0, "angle_from_the_leaving_atom": 175}]}, {"point": "saddle 4", "what": "Between the two ends of its descents, H20 moves from O9 to O10 and H22 moves from O10 to O11.", "unstable_mode_per_cm": "945i", "that_mode_mostly_changes": ["O11–H22", "O10–H22"], "free_energy_at_25_C_kJ_per_mol": {"ωB97M-V": 32.4, "PBE0-D3(BJ)": 34.3, "r²SCAN-D4": 18.5, "LC-ωPBE-D3(BJ)": 37.5, "CCSD(T)": 43.7, "ωB97M-V in C-PCM": 26.2}, "energy_without_thermal_terms_by_ωB97M-V_kJ_per_mol": -43.3, "note": "By ωB97M-V, with the thermal terms, it lies under a neighbouring minimum, and so is no barrier from that side.", "centre": "Si2", "centre's_charge": 1.9, "centre's_neighbours": [{"atoms": "Si2–F7", "group": "F, which leaves", "length_ang": 1.721, "bond_order": 0.48, "charge": -0.63, "hydrogen_bonds_accepted": 0}, {"atoms": "Si2–O1", "group": "OH", "length_ang": 1.649, "bond_order": 0.77, "charge": -0.94, "hydrogen_bonds_accepted": 0, "angle_from_the_leaving_atom": 91}, {"atoms": "Si2–O3", "group": "O(Si)", "length_ang": 1.662, "bond_order": 0.67, "charge": -1.03, "hydrogen_bonds_accepted": 0, "angle_from_the_leaving_atom": 92}, {"atoms": "Si2–O5", "group": "O(Si)", "length_ang": 1.663, "bond_order": 0.67, "charge": -1.03, "hydrogen_bonds_accepted": 0, "angle_from_the_leaving_atom": 92}, {"atoms": "Si2–O9", "group": "OH₂", "length_ang": 1.889, "bond_order": 0.41, "charge": -0.74, "hydrogen_bonds_accepted": 0, "angle_from_the_leaving_atom": 176}], "other_changing_bonds": [{"atoms": "O9–H20", "length_ang": 1.051, "bond_order": 0.61}, {"atoms": "O10–H20", "length_ang": 1.477, "bond_order": 0.23}, {"atoms": "O10–H22", "length_ang": 1.204, "bond_order": 0.44}, {"atoms": "O11–H22", "length_ang": 1.224, "bond_order": 0.43}]}, "intermediate 1", "saddle 2", "the products' complex"], "barrier_at_25_C_kJ_per_mol": {"ωB97M-V": 66.1, "PBE0-D3(BJ)": 70.4, "r²SCAN-D4": 60.0, "LC-ωPBE-D3(BJ)": 69.9, "CCSD(T)": 76.5, "ωB97M-V in C-PCM": 57.9}}, "net_reaction": {"about": "That bond's reaction with the neutral reagent, between separate molecules in the continuum with no explicit water, each at 1 mol/L but for water, which is pure. Against eight measured equilibria, ωB97M-V's net reactions are 28 kJ/mol (109%) too favourable for the four in which HF replaces a borate's OH, and 6 (47%) off on average for the rest. Against the NBS tables (Wagman et al., J. Phys. Chem. Ref. Data 11, Suppl. 2, 1982), ωB97M-V in SMD hydrates a lone HF 14 kJ/mol (43%) too weakly, and a water 4 kJ/mol (16%) too strongly, which by itself makes the side with HF too high.", "smiles": "O + O[Si](F)(O[SiH3])O[SiH3] >> F + O[Si](O)(O[SiH3])O[SiH3]", "free_energy_at_25_C_kJ_per_mol": {"ωB97M-V": 30.9, "PBE0-D3(BJ)": 29.8, "r²SCAN-D4": 32.9, "LC-ωPBE-D3(BJ)": 29.9, "CCSD(T)": 32.2, "ωB97M-V in C-PCM": 28.4}, "energy_without_thermal_terms_by_ωB97M-V_kJ_per_mol": 40.3}, "starts_in_the_search": 9079, "series": ["Si–F, with OH or OSiH₃ on the centre, in which what changes is the number of OSiH₃ groups on the centre", "Si(OSiH₃)₂(OH)–F with each etchant"], "structures_ang": {"the separate cluster": ["O -0.036 1.935 1.683", "Si -0.696 0.693 0.876", "F -2.232 0.541 1.327", "O 0.033 -0.699 1.204", "Si 0.593 -2.206 0.819", "O -0.705 1.048 -0.687", "Si 0.006 1.162 -2.175", "H 0.151 1.854 2.631", "H -0.295 -3.216 1.436", "H 1.966 -2.336 1.355", "H 0.599 -2.362 -0.654", "H 0.377 2.574 -2.418", "H -0.974 0.709 -3.186", "H 1.213 0.304 -2.208"], "the reactants' complex": ["O -0.461 0.918 0.044", "Si -1.205 0.052 -1.043", "O -1.678 -1.423 -0.520", "Si -1.490 -2.537 0.678", "O -0.362 -0.155 -2.427", "Si 1.127 -0.083 -3.124", "F -2.587 0.748 -1.534", "O 1.086 -0.425 3.295", "O 1.977 -0.026 0.651", "O 0.629 3.269 -0.662", "O -1.261 0.955 2.582", "H 0.213 2.401 -0.405", "H -0.050 -2.767 0.945", "H -2.151 -2.067 1.920", "H -2.123 -3.797 0.226", "H 1.923 -1.276 -2.748", "H 0.939 -0.055 -4.593", "H 1.840 1.143 -2.690", "H 0.226 0.033 3.160", "H 2.605 0.703 0.541", "H 1.517 -0.335 2.417", "H 1.243 3.036 -1.374", "H 1.090 0.360 0.409", "H -2.037 0.378 2.640", "H -1.009 0.951 1.613"], "saddle 1": ["O -0.870 0.617 1.871", "Si -0.808 1.303 0.402", "O -2.132 1.302 -0.563", "Si -2.849 0.341 -1.693", "O 0.634 1.479 -0.363", "Si 1.713 2.671 -0.706", "F -0.966 2.878 0.920", "O 1.844 -2.784 1.421", "O -0.590 -0.799 -0.374", "O 2.034 -1.513 -0.985", "O -0.543 -1.914 1.939", "H -0.780 -0.400 1.976", "H -3.396 -0.902 -1.101", "H -3.983 1.136 -2.231", "H -1.935 0.021 -2.813", "H 2.834 2.049 -1.449", "H 1.087 3.721 -1.548", "H 2.233 3.291 0.538", "H 0.905 -2.489 1.688", "H -0.641 -1.393 0.450", "H 0.323 -0.942 -0.715", "H 2.071 -1.958 -0.098", "H 2.648 -0.767 -0.919", "H -1.259 -2.494 2.233", "H 2.426 -2.454 2.121"], "intermediate 1": ["O -0.872 1.280 1.292", "Si -0.304 0.915 -0.252", "O -0.119 -0.764 0.189", "Si -0.846 -2.070 -0.490", "O -1.401 0.516 -1.453", "Si -2.251 1.341 -2.589", "F -0.472 2.617 -0.681", "O 1.772 -1.475 2.013", "O 0.585 0.566 3.570", "O 1.334 1.016 -0.624", "O 3.347 -0.847 -0.293", "H -1.084 2.220 1.395", "H -0.504 -2.245 -1.924", "H -0.335 -3.259 0.244", "H -2.323 -2.051 -0.345", "H -3.033 0.338 -3.354", "H -3.196 2.308 -1.977", "H -1.358 2.062 -3.530", "H 1.058 -1.239 1.365", "H 1.096 -0.185 3.203", "H 0.037 0.844 2.803", "H 1.609 1.901 -0.906", "H 1.579 -2.385 2.284", "H 2.654 -0.175 -0.489", "H 3.027 -1.230 0.548"], "saddle 2": ["O -0.239 -1.372 1.821", "Si -0.695 -0.897 0.300", "O -1.893 -2.050 0.068", "Si -3.526 -2.010 -0.001", "O -1.634 0.455 0.196", "Si -1.556 2.034 0.648", "F 0.863 0.589 0.700", "O 3.253 -0.593 1.025", "O 2.105 2.156 -0.995", "O 0.232 -1.295 -0.992", "O 2.732 -0.360 -1.836", "H 0.465 -0.814 2.182", "H -4.011 -3.410 -0.099", "H -4.115 -1.390 1.215", "H -4.009 -1.260 -1.189", "H -0.705 2.838 -0.257", "H -1.105 2.194 2.051", "H -2.945 2.553 0.549", "H 3.434 -0.752 0.082", "H 1.598 1.651 -0.306", "H 2.815 2.603 -0.510", "H 1.097 -0.862 -1.160", "H 2.378 -0.141 0.994", "H 2.633 0.614 -1.694", "H 2.829 -0.481 -2.792"], "the products' complex": ["O 1.046 0.675 1.601", "Si 0.753 -0.690 0.761", "O 0.790 -1.913 1.828", "Si 0.464 -3.492 2.159", "O -0.746 -0.621 0.084", "Si -2.330 -0.380 0.487", "F 2.195 0.981 -1.969", "O 1.840 -0.971 -0.409", "O -0.323 0.717 -2.633", "O -1.159 2.880 -1.148", "O 1.434 2.691 -0.115", "H 1.193 1.493 1.043", "H 1.577 -4.343 1.673", "H 0.329 -3.637 3.626", "H -0.797 -3.900 1.494", "H -3.085 -0.180 -0.770", "H -2.849 -1.571 1.203", "H -2.465 0.813 1.357", "H 2.031 -0.217 -1.059", "H 0.654 0.835 -2.473", "H -0.574 0.034 -1.989", "H -1.363 3.633 -1.721", "H -0.937 2.136 -1.763", "H 0.523 2.902 -0.421", "H 1.799 2.125 -0.847"], "saddle 3": ["O 0.338 -0.099 1.755", "Si 0.077 1.052 0.651", "O -1.414 1.224 -0.025", "Si -2.725 2.193 0.198", "O 1.343 1.702 -0.167", "Si 1.986 1.808 -1.675", "F -0.066 2.316 1.739", "O 2.189 -2.284 -0.343", "O 0.208 -0.491 -0.906", "O -1.649 -2.399 -0.284", "O 0.308 -2.612 1.387", "H 0.326 -1.123 1.590", "H -2.382 3.614 -0.055", "H -3.760 1.761 -0.770", "H -3.258 2.058 1.576", "H 2.889 2.984 -1.680", "H 2.776 0.599 -2.007", "H 0.928 2.005 -2.695", "H 2.954 -1.868 0.081", "H -0.561 -1.109 -0.812", "H 1.000 -1.079 -0.795", "H -2.423 -2.030 0.167", "H -0.967 -2.578 0.451", "H 0.333 -3.131 2.203", "H 1.549 -2.514 0.415"], "intermediate 2": ["O 0.264 -0.357 1.420", "Si -0.111 0.689 0.219", "O -1.687 0.857 -0.276", "Si -2.918 1.866 0.138", "O 1.104 1.424 -0.644", "Si 1.941 2.829 -0.465", "F -0.236 2.010 1.307", "O 2.219 -2.109 -0.935", "O -0.010 -0.688 -1.134", "O -1.418 -2.832 -0.465", "O 0.698 -2.881 0.979", "H 0.436 -1.347 1.253", "H -2.584 3.280 -0.162", "H -4.093 1.469 -0.675", "H -3.267 1.741 1.575", "H 2.948 2.873 -1.553", "H 1.052 4.011 -0.588", "H 2.646 2.882 0.840", "H 2.967 -1.600 -0.587", "H -0.656 -1.441 -0.973", "H 0.890 -1.133 -1.172", "H -0.650 -2.980 0.195", "H -2.194 -2.625 0.077", "H 0.907 -3.434 1.743", "H 1.750 -2.505 -0.116"], "saddle 4": ["O 0.257 -0.215 1.527", "Si -0.127 0.765 0.258", "O -1.707 0.903 -0.237", "Si -2.952 1.895 0.177", "O 1.085 1.506 -0.607", "Si 1.861 2.950 -0.469", "F -0.278 2.119 1.310", "O 2.345 -1.962 -0.672", "O 0.007 -0.644 -0.993", "O -1.322 -2.680 -0.340", "O 0.606 -2.858 1.101", "H 0.402 -1.191 1.387", "H -2.654 3.311 -0.151", "H -4.130 1.461 -0.614", "H -3.282 1.787 1.620", "H 2.874 2.999 -1.551", "H 0.927 4.090 -0.639", "H 2.555 3.078 0.837", "H 1.830 -2.451 0.033", "H -0.622 -1.465 -0.804", "H 0.920 -1.040 -1.029", "H -0.401 -2.888 0.406", "H -1.299 -3.356 -1.032", "H 0.555 -3.489 1.832", "H 2.549 -2.623 -1.350"]}, "run_times": ["search by a learned potential (OrbMol-v2) plus a model of solvation (25 atoms): 822 s on 32 vCPUs (AMD EPYC).", "convergence of saddles, with the descents to their ends, by B3LYP-D4 in C-PCM water, in PySCF, 4 runs (25 atoms): 500 to 779 s each on 8 vCPUs (AMD EPYC, Intel Xeon).", "relaxation of the lowest candidates by B3LYP-D4 in C-PCM water, in PySCF, 4 runs (25 atoms): 355 to 609 s each on 8 vCPUs (AMD EPYC).", "vibrations by B3LYP-D4 in C-PCM water, in PySCF, 10 runs (14 to 25 atoms): 130 to 973 s each on 16 vCPUs (AMD EPYC, Intel Xeon).", "search by a learned potential (OrbMol-v2) plus a model of solvation, 3 runs (11 to 15 atoms): 109 to 298 s each on 16 vCPUs (AMD EPYC).", "relaxation of the lowest candidates by B3LYP-D4 in C-PCM water, in PySCF, 5 runs (2 to 15 atoms): 12 to 327 s each on 4 vCPUs (AMD EPYC, Intel Xeon).", "vibrations by B3LYP-D4 in C-PCM water, in PySCF, 3 runs (2 to 11 atoms): 7 to 101 s each on 4 vCPUs (AMD EPYC).", "search by a learned potential (OrbMol-v2) plus a model of solvation, 2 runs (2 to 3 atoms): 10 to 11 s each on 4 vCPUs (AMD EPYC).", "def2-TZVPD single points in PySCF, in four functionals in SMD water, and in ωB97M-V also in C-PCM and a vacuum, 13 runs (2 to 25 atoms): 11 to 1,416 s each on 4 vCPUs (AMD EPYC, Intel Xeon)."]}